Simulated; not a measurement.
{"formula": "TaNi14Zn", "space_group": "P4/mmm", "property": "plasma frequency and Fermi velocity", "method": {"name": "r²SCAN", "program": "The DFT code and BoltzTraP2 26.3.1", "known_error": "In our tests on 28 metals, its plasma frequencies missed the measured ones by 13% in the median and were mostly too high, most of all in the magnets Fe and FeSn, at 1.7 and 2.6 times the measured."}, "notes": ["BoltzTraP2 interpolated the bands from 1869 irreducible k-points. The sums over the Fermi surface are at 300 K, without spin–orbit coupling. The plasma frequency is Drude's, unscreened. All electrons are taken to have one mean free path λ, which isn't calculated. Correlations that make electrons heavier are left out.", "These are the figures of the magnetic order that is given, and can change much with that order.", "The remaining notes are on the crystal's structure and ground state.", "r²SCAN can give a metal moments that are too large, or that the real one lacks, and can choose the wrong order."], "structure": {"cell": {"a": 5.004, "c": 7.057}, "sites": [["Ta", "1a", 0, 0, 0], ["Ni", "1b", 0, 0, 0.5], ["Ni", "1d", 0.5, 0.5, 0.5], ["Ni", "2e", 0, 0.5, 0.5], ["Ni", "2f", 0, 0.5, 0], ["Ni", "8r", 0.2513, 0.2513, 0.2581], ["Zn", "1c", 0.5, 0.5, 0]], "relaxed_in": "r²SCAN", "starting_structure": "a calculated one from the Alexandria database"}, "values": {"plasma_frequency_eV": 3.33, "rms_fermi_velocity_1e5_m_per_s": 2.24, "resistivity_times_mean_free_path_1e-16_ohm_m2": 13.8, "lowest_plasma_frequency_eV": 2.71, "highest_plasma_frequency_eV": 3.61, "resistivity_times_mean_free_path_along_best_axis_1e-16_ohm_m2": 12.6, "resistivity_times_mean_free_path_along_worst_axis_1e-16_ohm_m2": 17.1, "spin_polarisation_of_current_percent": 42}, "ground_state": {"method": "r²SCAN", "program": "dft", "energy_above_hull_meV_per_atom": 54, "magnetic_order": "ferromagnetic"}, "notes_on_the_results": {"notes": ["The plasma frequency is 3.61 eV in the ab plane and 2.71 along c, with a root mean square of 3.33.", "The resistivity times λ is 12.6 × 10⁻¹⁶ Ω m² in the ab plane and 17.1 along c, with a harmonic mean of 13.8.", "The mean plasma frequency is 2.81 eV for the majority spin and 1.80 eV for the minority spin, which add in squares. In these sums the two spins have 0.12 and 0.82 states per eV and atom, with root-mean-square velocities of 5.22 and 1.30 × 10⁵ m/s. With one relaxation time, the current's spin polarisation is 42%, in favour of the majority spin."]}, "run_times": {"this_property": ["r²SCAN single point with band energies, 21 runs (16 atoms, 1,176 k-points, spin-polarised): from 70 s (bands at 54 k-points) to 5.1 min (bands at 267 k-points) on 16 vCPUs, summing to 45 min.", "BoltzTraP2, band interpolation and Boltzmann transport, 5 runs (16 atoms): from 6 s (24 bands, 54 irreducible k-points) to 40 s (24 bands, 1,869 irreducible k-points) on 4 vCPUs (AMD EPYC), summing to 75 s.", "Together these used 12 vCPU-hours."]}}